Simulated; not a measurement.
{"formula": "BaAgAsS3", "space_group": "C2/m", "property": "refractive index and optical absorption", "method": {"name": "r²SCAN+rVV10 by independent particles, moved to HSE06's gap, without excitons, local fields, phonons or spin–orbit coupling", "program": "dft", "known_error": "In our tests on 54 crystals with direct gaps over 1.2 eV, it missed the refractive index measured below the gap by 3% on average, while Abbe numbers were about a quarter too high, and absorption near the edge was often only half the measured."}, "notes": ["Local fields, which are strong in a molecule or a molecular ion, would lower the index most along its bonds, and can halve the birefringence.", "The onsets share the error of HSE06's gap. In our tests on 80 compounds of Cu or Ag, HSE06 missed the measured gap by 0.35 eV on average, and was usually too narrow.", "Coordinates of k are in the reciprocal axes of the conventional cell.", "The remaining notes are on the crystal's structure and ground state.", "r²SCAN+rVV10 puts Cu's and Ag's filled d levels too high, so such a compound's gap is typically 0.6 to 1.1 eV too narrow, and can close."], "caution": "Some of these results are doubtful; see the notes after them.", "values": {"refractive_index_at_long_wavelengths": 2.55, "electronic_permittivity": 6.52, "refractive_index_at_589_nm": 2.82, "refractive_index_at_589_nm_by_polarisation": {"at 20° from c": 2.69, "along b": 2.78, "at 43° from a": 2.99}, "birefringence_at_long_wavelengths": 0.218, "birefringence_at_589_nm": 0.3, "abbe_number": null, "onset_of_direct_absorption_at_1_per_μm_eV": 2.39, "onset_above_band_gap_eV": 0.4, "onset_of_direct_absorption_at_10_per_μm_eV": 2.91, "direct_absorption_at_589_nm_per_μm": 0.22, "efficiency_of_an_ideal_solar_cell_0.5_μm_thick_by_direct_absorption_percent": 14.7}, "structure": {"cell": {"a": 10.312, "b": 7.366, "c": 8.525, "beta": 112.69}, "sites": [["Ag", "4g", 0, 0.1975, 0], ["Ba", "4i", 0.2067, 0, 0.6695], ["As", "4i", 0.404, 0, 0.3109], ["S", "4i", 0.242, 0, 0.0547], ["S", "8j", 0.0412, 0.2549, 0.303]], "relaxed_in": "r²SCAN+rVV10", "starting_structure": "a calculated one from the Alexandria database"}, "ground_state": {"method": "r²SCAN+rVV10", "program": "dft", "energy_above_hull_meV_per_atom": 61, "magnetic_order": "none"}, "notes_on_the_results": {"notes": ["Every transition is moved up by 0.62 eV, which makes the least direct gap 2.07 eV, as in HSE06. The band gap in HSE06 is 1.99 eV, and without phonons nothing is absorbed between the two.", "The transition across r²SCAN+rVV10's least direct gap, at the zone-boundary point k = (1, 0, 0), is forbidden or nearly so: its Kane energy 2|p|²/m is under 0.01 eV. The first transition at that point whose mean Kane energy is 1 eV or more lies 1.69 eV higher.", "Direct absorption that is under 1 per μm, but can still matter in a thick piece, begins at the least direct gap of 2.07 eV.", "Some polarisation reaches 1 per μm at 2.18 eV, and at 2.42 eV all of them do, a spread of 0.24 eV. The first polarisation lies nearly perpendicular to the bc plane and the last at 34° from c, 64° apart.", "Up to 9 eV, the mean ε₂, smoothed by 0.1 eV, has peaks of 7.6 at 4.4 eV, 7.1 at 5.1 eV and 7.3 at 7.4 eV.", "Light of 589 nm lies above the direct gap, so the index there is the real part of a complex one, which we haven't tested and which can change fast with the wavelength. The mean index rises by 0.2892 from 656 to 486 nm, for an Abbe number of 6.3, which doesn't count, since the crystal absorbs at or near those wavelengths.", "Sunlight (AM1.5G) offers 14.9 mA/cm² above the band gap of 1.99 eV, of which a film 500 nm thick on a mirror, with no reflection at its front, absorbs 9.5 by direct transitions. With only the radiative loss of a perfect absorber with that gap, a film's efficiency would be 14.7%."]}, "run_times": {"this_property": ["HSE06 single point with band energies (12 atoms, 75 k-points, bands at 8 k-points): 42 s on 16 vCPUs (AMD EPYC).", "r²SCAN+rVV10 single point with independent-particle optics, 2 runs (12 atoms, 60 k-points): 33 s (1 k-point for the optics, 29 empty bands) and 6.2 min (65 empty bands, k·p interpolation between the k-points) on 4 vCPUs (AMD EPYC).", "Together these used 38 vCPU-minutes."]}}